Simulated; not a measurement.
{"formula": "TiNb2Rh", "space_group": "P4mm", "property": "orbital make-up of the electronic states", "method": {"name": "r²SCAN, with Löwdin's projections of the states", "program": "our DFT code", "known_error": "In our tests on 61 crystals, our DFT code and VASP agreed within 0.05 eV on a centre and 1 point on a share nine times in ten, but another choice of orbitals often changes a share by 10 to 60% of itself, and typically moves a centre by 0.1 eV, or by 0.3 for an early metal's d and 0.7 for a metal's p."}, "notes": ["Our DFT code projects the states on free atoms' orbitals, made orthogonal by Löwdin's method, and our own script averages over energy, so counts and shares are approximate.", "A shell's centre is the mean energy of the middle 80% of its filled states, over all its element's atoms, and its marks are the means around their 10% and 90% points. Its count includes its share of the bonds, so a formally empty shell has one too.", "Energies are from the Fermi level, and states are counted down to −12 eV, or −17 for Ti 3d and Nb 4d. A shell may have gaps between its marks, so its centre is a mean and needn't be a level. Weight in a distant band can pull a mark far out, and the centre too.", "Densities of states are of both spins, and are converged to about 5%, except beside narrow peaks and in dips. Those at the Fermi level are averaged over about 0.1 eV, so beside a steep edge they take in its tail.", "The rest of the states lies in shells that aren't named, such as most elements' outer s, or in no orbital, as between the atoms. Most metals' empty p shells aren't projected on, so their neighbours' counts and shares take in part of that weight."], "values": {"filled_shells": {"Ti 3d": {"electrons_per_atom": 2.8, "centre_eV": -1.66, "lower_mark_eV": -3.8, "upper_mark_eV": -0.3}, "Nb 4d": {"electrons_per_atom": 4.2, "centre_eV": -2.08, "lower_mark_eV": -4.1, "upper_mark_eV": -0.5}, "Rh 4d": {"electrons_per_atom": 8.3, "centre_eV": -3.24, "lower_mark_eV": -4.4, "upper_mark_eV": -1.4}}, "states_at_the_fermi_level_per_eV_per_atom": 0.65, "mean_states_per_eV_per_atom_in_ranges_from_the_fermi_level": {"−1.5 to 0 eV": 1.07, "−0.3 to 0 eV": 0.82, "0 to 0.3 eV": 0.65, "0 to 1.5 eV": 0.99}, "shares_at_the_fermi_level_percent": {"Nb 4d": 45, "Ti 3d": 22, "Rh 4d": 20, "the rest": 13}, "states_at_the_fermi_level_per_eV_per_atom_of_its_element": {"Ti 3d": 0.59, "Nb 4d": 0.59, "Rh 4d": 0.52}}, "structure": {"cell": {"a": 3.199, "c": 6.435}, "sites": [["Ti", "1a", 0, 0, 0], ["Nb", "1a", 0, 0, 0.49], ["Nb", "1b", 0.5, 0.5, 0.7487], ["Rh", "1b", 0.5, 0.5, 0.2423]], "relaxed_in": "r²SCAN", "starting_structure": "a calculated one from the Alexandria database"}, "ground_state": {"method": "r²SCAN", "program": "our DFT code", "energy_above_hull_meV_per_atom": 83, "magnetic_order": "none"}, "notes_on_the_results": {"notes": ["Within 1.5 eV of the Fermi level the density of states, per eV and atom and averaged over about 0.1 eV, is highest (1.38) at −0.70 eV. Within 1.5 eV of the Fermi level it is lowest (0.59) at +0.05 eV."]}, "run_times": {"this_property": ["Our DFT code, r²SCAN single point with density of states (4 atoms, 726 k-points, 4,410-point k-mesh for the density of states): 38 s on 4 vCPUs (Intel Xeon)."]}}